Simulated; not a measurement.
{"formula": "C13H16O3Si", "space_group": "Cc", "property": "band gap", "method": {"name": "HSE06, without phonons or spin–orbit coupling, but for the values that name the coupling", "program": "dft", "known_error": ""}, "notes": ["Coordinates of k are in the reciprocal axes of the conventional cell."], "structure": {"cell": {"a": 17.086, "b": 7.327, "c": 12.512, "beta": 129.01}, "sites": [["H", "4a", 0, 0.0101, 0], ["H", "4a", -0.0036, 0.2968, 0.4957], ["H", "4a", 0.0244, 0.302, 0.3827], ["H", "4a", 0.1482, 0.2262, 0.335], ["H", "4a", 0.1772, 0.4433, 0.3054], ["H", "4a", 0.179, 0.0632, 0.7066], ["H", "4a", 0.2025, 0.2442, 0.2532], ["H", "4a", 0.2925, 0.3254, 0.976], ["H", "4a", 0.324, 0.2099, 0.1227], ["H", "4a", 0.3657, 0.0023, 0.4985], ["H", "4a", 0.3979, 0.3931, 0.7642], ["H", "4a", 0.3826, 0.3971, 0.435], ["H", "4a", 0.4148, 0.0971, 0.6589], ["H", "4a", 0.4646, 0.482, 0.6064], ["H", "4a", 0.452, 0.0952, 0.3587], ["H", "4a", 0.4708, 0.1006, 0.1518], ["Si", "4a", 0.0195, 0.3214, 0.0916], ["C", "4a", 0.0262, 0.4302, 0.958], ["C", "4a", 0.0448, 0.3612, 0.4778], ["C", "4a", 0.0993, 0.1663, 0.8997], ["C", "4a", 0.1056, 0.3398, 0.9615], ["C", "4a", 0.1487, 0.3072, 0.262], ["C", "4a", 0.1534, 0.3186, 0.5899], ["C", "4a", 0.2014, 0.4014, 0.0347], ["C", "4a", 0.2024, 0.1798, 0.6806], ["C", "4a", 0.2307, 0.4325, 0.6107], ["C", "4a", 0.2617, 0.2689, 1.0236], ["C", "4a", 0.3208, 0.3537, 0.7124], ["C", "4a", 0.4356, 0.0301, 0.6019], ["C", "4a", 0.4614, 0.4091, 0.5274], ["O", "4a", 0.0281, 0.0643, 0.8259], ["O", "4a", 0.1919, 0.1261, 0.9369], ["O", "4a", 0.305, 0.1996, 0.7565]], "relaxed_in": "r²SCAN+rVV10", "starting_structure": "a measured one from the Crystallography Open Database"}, "values": {"band_gap_eV": 3.9, "gap_type": "indirect, but nearly direct", "valence_top_at": "Γ", "conduction_bottom_at": "zone-boundary point k = (1, 0, −0.5)", "least_direct_gap_eV": 3.91, "least_direct_gap_at": "Γ", "band_gap_with_spin_orbit_eV": 3.89}, "ground_state": {"method": "r²SCAN+rVV10", "program": "dft", "energy_above_hull_meV_per_atom": 284, "band_gap_eV": 3.13, "magnetic_order": "none"}, "notes_on_the_results": {"notes": ["The gap with spin–orbit coupling is HSE06's, less the 0.01 eV that the coupling takes from the gap in r²SCAN on this structure.", "The remaining notes are on the crystal's structure and ground state.", "Its volume ends 6% smaller than in the measured structure from which it began. The calculation leaves out thermal and zero-point expansion."]}, "run_times": {"this_property": ["HSE06 single point with band energies (66 atoms, 12 k-points, bands at 5 k-points): 63 s on 16 vCPUs (AMD EPYC).", "r²SCAN single point, 2 runs (66 atoms): 14 s (24 k-points) and 21 s (60 k-points) on 16 vCPUs (AMD EPYC).", "r²SCAN single point with band energies, 2 runs (66 atoms, 24 k-points): 28 s (bands at 39 k-points) and 29 s (bands at 47 k-points) on 16 vCPUs (AMD EPYC).", "r²SCAN+SOC single point with band energies (66 atoms, 24 k-points, with a search for the band edges over many further k-points): 2.1 min on 16 vCPUs (AMD EPYC).", "Together these used 74 vCPU-minutes.", "Of these, the runs added for a study of the band edges with spin–orbit coupling (methods run: r²SCAN, r²SCAN+SOC) used 58 vCPU-minutes.", "A calculation may also rest on runs that weren't added for it."]}}